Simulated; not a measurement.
{"material": "amorphous Sc₀.₇Si₀.₃O₁.₆₅ on GaN", "family": "amorphous insulators on GaN and silicon carbide", "design": {"channel": "GaN", "host": "Sc", "guest": "Si", "share": 0.3, "nitrogen": 0}, "what": "one periodic stack of amorphous Sc₀.₇Si₀.₃O₁.₆₅ and GaN(0001), with two interfaces", "formula": "Ga120Sc30H18N120O80Si13", "method": "Quenched from the melt with the learned potential PET-MAD, and partly relaxed in r²SCAN with the channel's inner planes held. The barriers use this stack's line-up, HSE06 edges for the channel, and dielectric-dependent PBE0 edges for the vibrating glass. The channel is two mirrored halves, whose backs are capped with hydrogen and face each other across a gap.", "check_against_measurements": {"summary": "Barriers for holes were compared with 18 photoemission values from three groups, mostly of simple oxides on GaN. A change of insulator within one group's values was 0.63 eV off, against 1.03 eV for predicting no change, but among the metal oxides alone it was hardly better than predicting no change. Barriers for electrons failed the same check (1.6 eV off, no better than no change), and oxynitrides, the interface's own dipole and the other properties are unchecked.", "properties": {"barrier for holes": {"bar": "missed, with an error in a change of 0.63 eV, where 0.5 was allowed and predicting no change gives 1.03", "least_change_taken_as_resolved": "0.65 eV"}}, "failed": {"barrier for electrons": "an error in a change of 1.63 eV, against a bar of 0.50 and 1.60 for predicting no change"}}, "known_limit": "Against 12 measured cases on GaN and SiC, ten of this method's conduction edges were within about 0.8 eV, as often high as low. MgO's was about 3 eV too low, and that of an oxide of Al and Ti 1.5 eV too high. So a change in the barrier for electrons between insulators was no better than predicting none.", "caveats": ["By our own rule, a cell is partly crystallised if its cations' strongest Bragg peak is over half a perfect crystal's. Glassy ones have 0.15 to 0.4 of it, and some lie between.", "The hybrid's gaps of these glasses can miss those of real films by about 2 eV either way. Silica's is 9.9 eV against a measured 8.9 (Afanas'ev and Stesmans, 2000), and MgO's barriers on GaN are 2.3 eV for holes and 0.1 for electrons, against a measured 1.2 and 2.8 (Supardan and colleagues, 2019)."], "quench_ps": 13.8, "partly_crystallised": false, "strongest_bragg_peak_of_the_cations": 0.242, "barriers_ev": {"electrons": 3.099, "holes": 0.587}, "r2scan_gap_at_one_k_point_ev": 2.114, "largest_force_left_ev_angstrom": 0.055, "structure_from_learned_potential": {"lattice_angstrom": [[9.567, 5.524, 0.0], [-9.567, 5.524, 0.0], [0.0, 0.0, 45.893]], "sites_fractional": [["Ga", 0.002, 0.5034, 0.6118], ["Ga", 0.1722, 0.8302, 0.6101], ["Ga", 0.9939, 0.9878, 0.607], ["Ga", 0.1754, 0.3339, 0.611], ["Ga", 0.3292, 0.6587, 0.6104], ["Ga", 0.3313, 0.1628, 0.6117], ["Ga", 0.5057, 0.5039, 0.6113], ["Ga", 0.662, 0.8358, 0.6098], ["Ga", 0.5001, 0.0006, 0.6093], ["Ga", 0.6718, 0.3318, 0.6121], ["Ga", 0.8363, 0.6675, 0.6102], ["Ga", 0.841, 0.1614, 0.6135], ["N", 0.1657, 0.6613, 0.5959], ["N", 0.3358, 0.0028, 0.5965], ["N", 0.1631, 0.1604, 0.5975], ["N", 0.3379, 0.4969, 0.5958], ["N", 0.4938, 0.8299, 0.5968], ["N", 0.502, 0.3315, 0.5993], ["N", 0.6717, 0.6728, 0.5972], ["N", 0.8298, 0.9989, 0.5958], ["N", 0.6752, 0.1663, 0.5986], ["N", 0.8345, 0.499, 0.5968], ["N", 0.0048, 0.8268, 0.5958], ["N", 0.0036, 0.3331, 0.6006], ["Ga", 0.1663, 0.6658, 0.5542], ["Ga", 0.3334, 0.0005, 0.5543], ["Ga", 0.1669, 0.1664, 0.5546], ["Ga", 0.3342, 0.4999, 0.5542], ["Ga", 0.4986, 0.8324, 0.5543], ["Ga", 0.5005, 0.3332, 0.5555], ["Ga", 0.6675, 0.6676, 0.5546], ["Ga", 0.832, 0.0004, 0.5538], ["Ga", 0.6687, 0.1672, 0.5553], ["Ga", 0.8338, 0.5, 0.5547], ["Ga", 0.0006, 0.8314, 0.5538], ["Ga", 0.0003, 0.3334, 0.5557], ["N", 0.0, 0.5, 0.5408], ["N", 0.1667, 0.8333, 0.5408], ["N", 0.0, 0.0, 0.5408], ["N", 0.1667, 0.3333, 0.5408], ["N", 0.3333, 0.6667, 0.5408], ["N", 0.3333, 0.1667, 0.5408], ["N", 0.5, 0.5, 0.5408], ["N", 0.6667, 0.8333, 0.5408], ["N", 0.5, 0.0, 0.5408], ["N", 0.6667, 0.3333, 0.5408], ["N", 0.8333, 0.6667, 0.5408], ["N", 0.8333, 0.1667, 0.5408], ["Ga", 0.0, 0.5, 0.4982], ["Ga", 0.1667, 0.8333, 0.4982], ["Ga", 0.0, 0.0, 0.4982], ["Ga", 0.1667, 0.3333, 0.4982], ["Ga", 0.3333, 0.6667, 0.4982], ["Ga", 0.3333, 0.1667, 0.4982], ["Ga", 0.5, 0.5, 0.4982], ["Ga", 0.6667, 0.8333, 0.4982], ["Ga", 0.5, 0.0, 0.4982], ["Ga", 0.6667, 0.3333, 0.4982], ["Ga", 0.8333, 0.6667, 0.4982], ["Ga", 0.8333, 0.1667, 0.4982], ["N", 0.1667, 0.6667, 0.4842], ["N", 0.3333, 1.0, 0.4842], ["N", 0.1667, 0.1667, 0.4842], ["N", 0.3333, 0.5, 0.4842], ["N", 0.5, 0.8333, 0.4842], ["N", 0.5, 0.3333, 0.4842], ["N", 0.6667, 0.6667, 0.4842], ["N", 0.8333, 1.0, 0.4842], ["N", 0.6667, 0.1667, 0.4842], ["N", 0.8333, 0.5, 0.4842], ["N", 0.0, 0.8333, 0.4842], ["N", 1.0, 0.3333, 0.4842], ["Ga", 0.1667, 0.6667, 0.4416], ["Ga", 0.3333, 1.0, 0.4416], ["Ga", 0.1667, 0.1667, 0.4416], ["Ga", 0.3333, 0.5, 0.4416], ["Ga", 0.5, 0.8333, 0.4416], ["Ga", 0.5, 0.3333, 0.4416], ["Ga", 0.6667, 0.6667, 0.4416], ["Ga", 0.8333, 1.0, 0.4416], ["Ga", 0.6667, 0.1667, 0.4416], ["Ga", 0.8333, 0.5, 0.4416], ["Ga", 0.0, 0.8333, 0.4416], ["Ga", 1.0, 0.3333, 0.4416], ["N", 0.0, 0.5, 0.4276], ["N", 0.1667, 0.8333, 0.4276], ["N", 0.0, 0.0, 0.4276], ["N", 0.1667, 0.3333, 0.4276], ["N", 0.3333, 0.6667, 0.4276], ["N", 0.3333, 0.1667, 0.4276], ["N", 0.5, 0.5, 0.4276], ["N", 0.6667, 0.8333, 0.4276], ["N", 0.5, 0.0, 0.4276], ["N", 0.6667, 0.3333, 0.4276], ["N", 0.8333, 0.6667, 0.4276], ["N", 0.8333, 0.1667, 0.4276], ["Ga", 0.0, 0.5, 0.385], ["Ga", 0.1667, 0.8333, 0.385], ["Ga", 0.0, 0.0, 0.385], ["Ga", 0.1667, 0.3333, 0.385], ["Ga", 0.3333, 0.6667, 0.385], ["Ga", 0.3333, 0.1667, 0.385], ["Ga", 0.5, 0.5, 0.385], ["Ga", 0.6667, 0.8333, 0.385], ["Ga", 0.5, 0.0, 0.385], ["Ga", 0.6667, 0.3333, 0.385], ["Ga", 0.8333, 0.6667, 0.385], ["Ga", 0.8333, 0.1667, 0.385], ["N", 0.1667, 0.6667, 0.3711], ["N", 0.3333, 1.0, 0.3711], ["N", 0.1667, 0.1667, 0.3711], ["N", 0.3333, 0.5, 0.3711], ["N", 0.5, 0.8333, 0.3711], ["N", 0.5, 0.3333, 0.3711], ["N", 0.6667, 0.6667, 0.3711], ["N", 0.8333, 1.0, 0.3711], ["N", 0.6667, 0.1667, 0.3711], ["N", 0.8333, 0.5, 0.3711], ["N", 0.0, 0.8333, 0.3711], ["N", 1.0, 0.3333, 0.3711], ["H", 0.3333, 1.0, 0.3488], ["H", 0.1667, 0.1667, 0.3488], ["H", 0.3333, 0.5, 0.3488], ["H", 0.5, 0.8333, 0.3488], ["H", 0.6667, 0.6667, 0.3488], ["H", 0.6667, 0.1667, 0.3488], ["H", 0.8333, 0.5, 0.3488], ["H", 0.0, 0.8333, 0.3488], ["H", 1.0, 0.3333, 0.3488], ["Ga", 0.9972, 0.4964, 0.0], ["Ga", 0.1605, 0.8309, 0.0009], ["Ga", 0.9985, 0.0041, 0.0012], ["Ga", 0.1677, 0.3353, 0.9998], ["Ga", 0.3372, 0.6665, 0.9997], ["Ga", 0.3262, 0.1625, 0.9998], ["Ga", 0.4963, 0.4974, 0.0021], ["Ga", 0.6703, 0.8373, 0.001], ["Ga", 0.4992, 0.9982, 0.9979], ["Ga", 0.6641, 0.3298, 0.9982], ["Ga", 0.8282, 0.6638, 0.0008], ["Ga", 0.8291, 0.164, 0.0006], ["N", 0.1665, 0.6646, 0.0123], ["N", 0.3304, 0.9957, 0.0131], ["N", 0.1669, 0.17, 0.0146], ["N", 0.333, 0.5013, 0.0153], ["N", 0.4994, 0.834, 0.0137], ["N", 0.4976, 0.3293, 0.0132], ["N", 0.6644, 0.6657, 0.0138], ["N", 0.8336, 0.0026, 0.0156], ["N", 0.6618, 0.1647, 0.0136], ["N", 0.83, 0.4963, 0.0137], ["N", 0.9946, 0.8324, 0.0143], ["N", 0.9989, 0.3327, 0.0134], ["Ga", 0.167, 0.6662, 0.0562], ["Ga", 0.3337, 0.9996, 0.0562], ["Ga", 0.1672, 0.1676, 0.0568], ["Ga", 0.333, 0.5002, 0.0572], ["Ga", 0.4998, 0.8339, 0.0563], ["Ga", 0.5, 0.3322, 0.0563], ["Ga", 0.6667, 0.6669, 0.0568], ["Ga", 0.8337, 0.0006, 0.0573], ["Ga", 0.6657, 0.1663, 0.0562], ["Ga", 0.8325, 0.4989, 0.0565], ["Ga", 0.9992, 0.8334, 0.0569], ["Ga", 0.0001, 0.3331, 0.0563], ["N", 0.0, 0.5, 0.0705], ["N", 0.1667, 0.8333, 0.0705], ["N", 0.0, 0.0, 0.0705], ["N", 0.1667, 0.3333, 0.0705], ["N", 0.3333, 0.6667, 0.0705], ["N", 0.3333, 0.1667, 0.0705], ["N", 0.5, 0.5, 0.0705], ["N", 0.6667, 0.8333, 0.0705], ["N", 0.5, 0.0, 0.0705], ["N", 0.6667, 0.3333, 0.0705], ["N", 0.8333, 0.6667, 0.0705], ["N", 0.8333, 0.1667, 0.0705], ["Ga", 0.0, 0.5, 0.1132], ["Ga", 0.1667, 0.8333, 0.1132], ["Ga", 0.0, 0.0, 0.1132], ["Ga", 0.1667, 0.3333, 0.1132], ["Ga", 0.3333, 0.6667, 0.1132], ["Ga", 0.3333, 0.1667, 0.1132], ["Ga", 0.5, 0.5, 0.1132], ["Ga", 0.6667, 0.8333, 0.1132], ["Ga", 0.5, 0.0, 0.1132], ["Ga", 0.6667, 0.3333, 0.1132], ["Ga", 0.8333, 0.6667, 0.1132], ["Ga", 0.8333, 0.1667, 0.1132], ["N", 0.1667, 0.6667, 0.1271], ["N", 0.3333, 1.0, 0.1271], ["N", 0.1667, 0.1667, 0.1271], ["N", 0.3333, 0.5, 0.1271], ["N", 0.5, 0.8333, 0.1271], ["N", 0.5, 0.3333, 0.1271], ["N", 0.6667, 0.6667, 0.1271], ["N", 0.8333, 1.0, 0.1271], ["N", 0.6667, 0.1667, 0.1271], ["N", 0.8333, 0.5, 0.1271], ["N", 0.0, 0.8333, 0.1271], ["N", 1.0, 0.3333, 0.1271], ["Ga", 0.1667, 0.6667, 0.1698], ["Ga", 0.3333, 1.0, 0.1698], ["Ga", 0.1667, 0.1667, 0.1698], ["Ga", 0.3333, 0.5, 0.1698], ["Ga", 0.5, 0.8333, 0.1698], ["Ga", 0.5, 0.3333, 0.1698], ["Ga", 0.6667, 0.6667, 0.1698], ["Ga", 0.8333, 1.0, 0.1698], ["Ga", 0.6667, 0.1667, 0.1698], ["Ga", 0.8333, 0.5, 0.1698], ["Ga", 0.0, 0.8333, 0.1698], ["Ga", 1.0, 0.3333, 0.1698], ["N", 0.0, 0.5, 0.1837], ["N", 0.1667, 0.8333, 0.1837], ["N", 0.0, 0.0, 0.1837], ["N", 0.1667, 0.3333, 0.1837], ["N", 0.3333, 0.6667, 0.1837], ["N", 0.3333, 0.1667, 0.1837], ["N", 0.5, 0.5, 0.1837], ["N", 0.6667, 0.8333, 0.1837], ["N", 0.5, 0.0, 0.1837], ["N", 0.6667, 0.3333, 0.1837], ["N", 0.8333, 0.6667, 0.1837], ["N", 0.8333, 0.1667, 0.1837], ["Ga", 0.0, 0.5, 0.2264], ["Ga", 0.1667, 0.8333, 0.2264], ["Ga", 0.0, 0.0, 0.2264], ["Ga", 0.1667, 0.3333, 0.2264], ["Ga", 0.3333, 0.6667, 0.2264], ["Ga", 0.3333, 0.1667, 0.2264], ["Ga", 0.5, 0.5, 0.2264], ["Ga", 0.6667, 0.8333, 0.2264], ["Ga", 0.5, 0.0, 0.2264], ["Ga", 0.6667, 0.3333, 0.2264], ["Ga", 0.8333, 0.6667, 0.2264], ["Ga", 0.8333, 0.1667, 0.2264], ["N", 0.1667, 0.6667, 0.2403], ["N", 0.3333, 1.0, 0.2403], ["N", 0.1667, 0.1667, 0.2403], ["N", 0.3333, 0.5, 0.2403], ["N", 0.5, 0.8333, 0.2403], ["N", 0.5, 0.3333, 0.2403], ["N", 0.6667, 0.6667, 0.2403], ["N", 0.8333, 1.0, 0.2403], ["N", 0.6667, 0.1667, 0.2403], ["N", 0.8333, 0.5, 0.2403], ["N", 0.0, 0.8333, 0.2403], ["N", 1.0, 0.3333, 0.2403], ["H", 0.3333, 1.0, 0.2625], ["H", 0.1667, 0.1667, 0.2625], ["H", 0.3333, 0.5, 0.2625], ["H", 0.5, 0.8333, 0.2625], ["H", 0.6667, 0.6667, 0.2625], ["H", 0.6667, 0.1667, 0.2625], ["H", 0.8333, 0.5, 0.2625], ["H", 0.0, 0.8333, 0.2625], ["H", 1.0, 0.3333, 0.2625], ["O", 0.2057, 0.8248, 0.6482], ["Si", 0.5595, 0.928, 0.6702], ["O", 0.1468, 0.8295, 0.8698], ["O", 0.9894, 0.6735, 0.9141], ["O", 0.202, 0.3092, 0.7591], ["O", 0.5385, 0.6545, 0.7008], ["O", 0.4241, 0.9002, 0.7514], ["O", 0.8362, 0.9013, 0.6949], ["O", 0.4728, 0.346, 0.7634], ["O", 0.8202, 0.5162, 0.699], ["O", 0.6623, 0.0259, 0.6955], ["O", 0.0966, 0.0097, 0.7406], ["O", 0.2573, 0.5681, 0.7047], ["Sc", 0.1194, 0.9777, 0.935], ["O", 0.7931, 0.4541, 0.8146], ["Sc", 0.777, 0.8142, 0.8862], ["O", 0.4412, 0.6752, 0.8063], ["Si", 0.8367, 0.4213, 0.7251], ["Sc", 0.6405, 0.7769, 0.7874], ["O", 0.3331, 0.0605, 0.7752], ["O", 0.1983, 0.3811, 0.961], ["Si", 0.3421, 0.5025, 0.9472], ["O", 0.1034, 0.8014, 0.9608], ["O", 0.6284, 0.8485, 0.6512], ["Sc", 0.1976, 0.8982, 0.7411], ["Sc", 0.9779, 0.5795, 0.7912], ["Sc", 0.3212, 0.9717, 0.6793], ["O", 0.3037, 0.1288, 0.9601], ["O", 0.34, 0.0775, 0.7144], ["O", 0.9774, 0.5108, 0.9579], ["O", 0.3555, 0.5961, 0.7565], ["Sc", 0.7408, 0.5854, 0.8308], ["Sc", 0.8969, 0.2903, 0.8718], ["O", 0.4221, 0.9124, 0.8729], ["O", 0.1509, 0.6387, 0.8212], ["Sc", 0.1808, 0.6636, 0.677], ["O", 0.625, 0.5872, 0.7957], ["O", 0.2892, 0.324, 0.8144], ["Si", 0.4431, 0.0044, 0.78], ["O", 0.3199, 0.318, 0.6987], ["Sc", 0.458, 0.1446, 0.9368], ["O", 0.6476, 0.8633, 0.7474], ["Sc", 0.3645, 0.513, 0.6766], ["O", 0.7005, 0.9274, 0.9086], ["Sc", 0.8527, 0.2159, 0.6959], ["O", 0.2266, 0.3302, 0.6496], ["O", 0.3739, 0.6605, 0.9588], ["Si", 0.008, 0.6859, 0.8788], ["Sc", 0.4148, 0.4692, 0.7855], ["O", 0.314, 0.6129, 0.8602], ["Sc", 0.6328, 0.337, 0.7854], ["O", 0.0731, 0.3829, 0.8423], ["Sc", 0.3106, 0.1499, 0.8179], ["Si", 0.3051, 0.9567, 0.8776], ["O", 0.9789, 0.4173, 0.7146], ["Sc", 0.3021, 0.205, 0.7406], ["O", 0.8683, 0.9104, 0.8349], ["O", 0.0092, 0.0289, 0.9619], ["O", 0.8244, 0.6341, 0.9594], ["O", 0.4996, 0.9937, 0.9568], ["Sc", 0.9042, 0.9692, 0.7396], ["O", 0.6469, 0.6328, 0.9069], ["O", 0.4139, 0.8313, 0.6874], ["O", 0.8819, 0.1283, 0.6558], ["Si", 0.155, 0.5509, 0.8492], ["Sc", 0.6182, 0.4816, 0.9327], ["O", 0.8266, 0.4693, 0.7573], ["Sc", 0.5569, 0.2841, 0.8668], ["O", 0.9859, 0.5278, 0.6532], ["O", 0.0811, 0.1049, 0.6813], ["O", 0.8108, 0.6303, 0.6509], ["O", 0.1132, 0.011, 0.8093], ["O", 0.4778, 0.4897, 0.9611], ["Sc", 0.8322, 0.3153, 0.9341], ["O", 0.9165, 0.9109, 0.6427], ["O", 0.868, 0.6799, 0.8672], ["Si", 0.9579, 0.8855, 0.8078], ["O", 0.2955, 0.9958, 0.9119], ["Sc", 0.2867, 0.7, 0.7868], ["O", 0.3067, 0.1394, 0.653], ["O", 0.9197, 0.1333, 0.8019], ["O", 0.9338, 0.7287, 0.8094], ["O", 0.7184, 0.3509, 0.6514], ["Si", 0.8173, 0.0281, 0.8266], ["Sc", 0.5467, 0.8532, 0.9374], ["Si", 0.9743, 0.6532, 0.9485], ["O", 0.5027, 0.306, 0.9095], ["O", 0.5281, 0.5484, 0.6499], ["O", 0.5667, 0.4612, 0.8567], ["O", 0.3993, 0.9003, 0.8075], ["Sc", 0.4733, 0.5581, 0.8768], ["O", 0.8241, 0.1725, 0.9608], ["Sc", 0.4495, 0.7385, 0.7257], ["O", 0.743, 0.3129, 0.8912], ["Si", 0.9244, 0.0098, 0.6689], ["O", 0.6021, 0.7453, 0.8602], ["O", 0.5132, 0.0179, 0.6495], ["Si", 0.2381, 0.2186, 0.6714], ["Sc", 0.8736, 0.0489, 0.9329], ["O", 0.6606, 0.9315, 0.8137], ["O", 0.8767, 0.1332, 0.7315], ["O", 0.0847, 0.4586, 0.7797], ["Sc", 0.4786, 0.8139, 0.8422], ["O", 0.3449, 0.1007, 0.8598], ["O", 0.1349, 0.7246, 0.7656], ["Sc", 0.1569, 0.4445, 0.7411], ["O", 0.2898, 0.6078, 0.6483], ["O", 0.6039, 0.1338, 0.7752], ["Sc", 0.6645, 0.0561, 0.7414], ["O", 0.6551, 0.3219, 0.9569], ["Si", 0.831, 0.5035, 0.6639], ["Sc", 0.0996, 0.3028, 0.8019], ["O", 0.5234, 0.2473, 0.8206], ["O", 0.8097, 0.1055, 0.8551], ["O", 0.3565, 0.5039, 0.913], ["O", 0.861, 0.8756, 0.7792], ["O", 0.964, 0.9503, 0.9084], ["O", 0.0349, 0.5538, 0.8714], ["O", 0.72, 0.2573, 0.7192], ["Sc", 0.6863, 0.7105, 0.6729], ["O", 0.9345, 0.2433, 0.9104], ["O", 0.1715, 0.8045, 0.7029], ["O", 0.6932, 0.8698, 0.9621]]}, "structure_after_r2scan": {"lattice_angstrom": [[9.567, 5.524, 0.0], [-9.567, 5.524, 0.0], [0.0, 0.0, 45.893]], "sites_fractional": [["Ga", 0.0019, 0.5041, 0.6121], ["Ga", 0.1725, 0.831, 0.6108], ["Ga", 0.9952, 0.9893, 0.6074], ["Ga", 0.1758, 0.335, 0.6114], ["Ga", 0.3293, 0.6597, 0.611], ["Ga", 0.331, 0.1633, 0.6124], ["Ga", 0.5059, 0.5053, 0.6118], ["Ga", 0.6623, 0.8367, 0.6104], ["Ga", 0.5004, 0.0015, 0.6098], ["Ga", 0.6718, 0.3323, 0.6125], ["Ga", 0.8363, 0.6681, 0.6105], ["Ga", 0.8414, 0.1624, 0.6138], ["N", 0.1657, 0.6621, 0.5962], ["N", 0.3362, 0.0037, 0.5968], ["N", 0.164, 0.1617, 0.5976], ["N", 0.3382, 0.498, 0.5961], ["N", 0.4944, 0.8309, 0.597], ["N", 0.5018, 0.3322, 0.5997], ["N", 0.6721, 0.674, 0.5973], ["N", 0.8305, 0.9994, 0.5962], ["N", 0.6756, 0.1673, 0.5986], ["N", 0.8344, 0.4996, 0.5969], ["N", 0.0049, 0.8276, 0.5961], ["N", 0.0041, 0.3341, 0.6006], ["Ga", 0.1663, 0.6659, 0.5546], ["Ga", 0.3334, 0.0006, 0.5546], ["Ga", 0.1671, 0.1666, 0.5548], ["Ga", 0.3343, 0.5002, 0.5545], ["Ga", 0.4986, 0.8325, 0.5547], ["Ga", 0.5003, 0.3332, 0.5559], ["Ga", 0.6675, 0.6678, 0.5548], ["Ga", 0.832, 0.0003, 0.5542], ["Ga", 0.6688, 0.1673, 0.5555], ["Ga", 0.8338, 0.5001, 0.5548], ["Ga", 0.0007, 0.8314, 0.5542], ["Ga", 0.0004, 0.3336, 0.5559], ["N", 0.0, 0.5, 0.5408], ["N", 0.1667, 0.8333, 0.5408], ["N", 0.0, 0.0, 0.5408], ["N", 0.1667, 0.3333, 0.5408], ["N", 0.3333, 0.6667, 0.5408], ["N", 0.3333, 0.1667, 0.5408], ["N", 0.5, 0.5, 0.5408], ["N", 0.6667, 0.8333, 0.5408], ["N", 0.5, 0.0, 0.5408], ["N", 0.6667, 0.3333, 0.5408], ["N", 0.8333, 0.6667, 0.5408], ["N", 0.8333, 0.1667, 0.5408], ["Ga", 0.0, 0.5, 0.4982], ["Ga", 0.1667, 0.8333, 0.4982], ["Ga", 0.0, 0.0, 0.4982], ["Ga", 0.1667, 0.3333, 0.4982], ["Ga", 0.3333, 0.6667, 0.4982], ["Ga", 0.3333, 0.1667, 0.4982], ["Ga", 0.5, 0.5, 0.4982], ["Ga", 0.6667, 0.8333, 0.4982], ["Ga", 0.5, 0.0, 0.4982], ["Ga", 0.6667, 0.3333, 0.4982], ["Ga", 0.8333, 0.6667, 0.4982], ["Ga", 0.8333, 0.1667, 0.4982], ["N", 0.1667, 0.6667, 0.4842], ["N", 0.3333, 1.0, 0.4842], ["N", 0.1667, 0.1667, 0.4842], ["N", 0.3333, 0.5, 0.4842], ["N", 0.5, 0.8333, 0.4842], ["N", 0.5, 0.3333, 0.4842], ["N", 0.6667, 0.6667, 0.4842], ["N", 0.8333, 1.0, 0.4842], ["N", 0.6667, 0.1667, 0.4842], ["N", 0.8333, 0.5, 0.4842], ["N", 0.0, 0.8333, 0.4842], ["N", 1.0, 0.3333, 0.4842], ["Ga", 0.1667, 0.6667, 0.4416], ["Ga", 0.3333, 1.0, 0.4416], ["Ga", 0.1667, 0.1667, 0.4416], ["Ga", 0.3333, 0.5, 0.4416], ["Ga", 0.5, 0.8333, 0.4416], ["Ga", 0.5, 0.3333, 0.4416], ["Ga", 0.6667, 0.6667, 0.4416], ["Ga", 0.8333, 1.0, 0.4416], ["Ga", 0.6667, 0.1667, 0.4416], ["Ga", 0.8333, 0.5, 0.4416], ["Ga", 0.0, 0.8333, 0.4416], ["Ga", 1.0, 0.3333, 0.4416], ["N", 0.0, 0.5, 0.4276], ["N", 0.1667, 0.8333, 0.4276], ["N", 0.0, 0.0, 0.4276], ["N", 0.1667, 0.3333, 0.4276], ["N", 0.3333, 0.6667, 0.4276], ["N", 0.3333, 0.1667, 0.4276], ["N", 0.5, 0.5, 0.4276], ["N", 0.6667, 0.8333, 0.4276], ["N", 0.5, 0.0, 0.4276], ["N", 0.6667, 0.3333, 0.4276], ["N", 0.8333, 0.6667, 0.4276], ["N", 0.8333, 0.1667, 0.4276], ["Ga", 0.0, 0.5, 0.385], ["Ga", 0.1667, 0.8333, 0.385], ["Ga", 0.0, 0.0, 0.385], ["Ga", 0.1667, 0.3333, 0.385], ["Ga", 0.3333, 0.6667, 0.385], ["Ga", 0.3333, 0.1667, 0.385], ["Ga", 0.5, 0.5, 0.385], ["Ga", 0.6667, 0.8333, 0.385], ["Ga", 0.5, 0.0, 0.385], ["Ga", 0.6667, 0.3333, 0.385], ["Ga", 0.8333, 0.6667, 0.385], ["Ga", 0.8333, 0.1667, 0.385], ["N", 0.1667, 0.6667, 0.3711], ["N", 0.3333, 1.0, 0.3711], ["N", 0.1667, 0.1667, 0.3711], ["N", 0.3333, 0.5, 0.3711], ["N", 0.5, 0.8333, 0.3711], ["N", 0.5, 0.3333, 0.3711], ["N", 0.6667, 0.6667, 0.3711], ["N", 0.8333, 1.0, 0.3711], ["N", 0.6667, 0.1667, 0.3711], ["N", 0.8333, 0.5, 0.3711], ["N", 0.0, 0.8333, 0.3711], ["N", 1.0, 0.3333, 0.3711], ["H", 0.3333, 1.0, 0.3488], ["H", 0.1667, 0.1667, 0.3488], ["H", 0.3333, 0.5, 0.3488], ["H", 0.5, 0.8333, 0.3488], ["H", 0.6667, 0.6667, 0.3488], ["H", 0.6667, 0.1667, 0.3488], ["H", 0.8333, 0.5, 0.3488], ["H", 0.0, 0.8333, 0.3488], ["H", 1.0, 0.3333, 0.3488], ["Ga", 0.9976, 0.4986, 1.0], ["Ga", 0.1612, 0.8332, 0.0009], ["Ga", 0.9986, 0.006, 0.0012], ["Ga", 0.1678, 0.337, 0.9999], ["Ga", 0.338, 0.668, 0.9997], ["Ga", 0.3267, 0.1645, 0.9999], ["Ga", 0.4964, 0.4984, 0.0019], ["Ga", 0.6699, 0.8389, 0.0008], ["Ga", 0.4992, 0.9997, 0.9978], ["Ga", 0.6644, 0.3315, 0.9982], ["Ga", 0.8286, 0.6655, 0.0009], ["Ga", 0.829, 0.1656, 0.0003], ["N", 0.1672, 0.6665, 0.0124], ["N", 0.3306, 0.9973, 0.0133], ["N", 0.1671, 0.1717, 0.0148], ["N", 0.3335, 0.5027, 0.0154], ["N", 0.4995, 0.8357, 0.0138], ["N", 0.4981, 0.3311, 0.0133], ["N", 0.6645, 0.667, 0.0138], ["N", 0.8336, 0.0043, 0.0156], ["N", 0.6619, 0.1662, 0.0137], ["N", 0.8307, 0.4983, 0.0139], ["N", 0.995, 0.8341, 0.0144], ["N", 0.9991, 0.3346, 0.0134], ["Ga", 0.1671, 0.6664, 0.056], ["Ga", 0.3338, 0.9998, 0.056], ["Ga", 0.1672, 0.1678, 0.0567], ["Ga", 0.3331, 0.5003, 0.0571], ["Ga", 0.4999, 0.8342, 0.0562], ["Ga", 0.5001, 0.3325, 0.0561], ["Ga", 0.6666, 0.6671, 0.0566], ["Ga", 0.8336, 0.0009, 0.0571], ["Ga", 0.6656, 0.1664, 0.056], ["Ga", 0.8325, 0.499, 0.0564], ["Ga", 0.9991, 0.8337, 0.0567], ["Ga", 0.0, 0.3333, 0.0562], ["N", 0.0, 0.5, 0.0705], ["N", 0.1667, 0.8333, 0.0705], ["N", 0.0, 0.0, 0.0705], ["N", 0.1667, 0.3333, 0.0705], ["N", 0.3333, 0.6667, 0.0705], ["N", 0.3333, 0.1667, 0.0705], ["N", 0.5, 0.5, 0.0705], ["N", 0.6667, 0.8333, 0.0705], ["N", 0.5, 0.0, 0.0705], ["N", 0.6667, 0.3333, 0.0705], ["N", 0.8333, 0.6667, 0.0705], ["N", 0.8333, 0.1667, 0.0705], ["Ga", 0.0, 0.5, 0.1132], ["Ga", 0.1667, 0.8333, 0.1132], ["Ga", 0.0, 0.0, 0.1132], ["Ga", 0.1667, 0.3333, 0.1132], ["Ga", 0.3333, 0.6667, 0.1132], ["Ga", 0.3333, 0.1667, 0.1132], ["Ga", 0.5, 0.5, 0.1132], ["Ga", 0.6667, 0.8333, 0.1132], ["Ga", 0.5, 0.0, 0.1132], ["Ga", 0.6667, 0.3333, 0.1132], ["Ga", 0.8333, 0.6667, 0.1132], ["Ga", 0.8333, 0.1667, 0.1132], ["N", 0.1667, 0.6667, 0.1271], ["N", 0.3333, 1.0, 0.1271], ["N", 0.1667, 0.1667, 0.1271], ["N", 0.3333, 0.5, 0.1271], ["N", 0.5, 0.8333, 0.1271], ["N", 0.5, 0.3333, 0.1271], ["N", 0.6667, 0.6667, 0.1271], ["N", 0.8333, 1.0, 0.1271], ["N", 0.6667, 0.1667, 0.1271], ["N", 0.8333, 0.5, 0.1271], ["N", 0.0, 0.8333, 0.1271], ["N", 1.0, 0.3333, 0.1271], ["Ga", 0.1667, 0.6667, 0.1698], ["Ga", 0.3333, 1.0, 0.1698], ["Ga", 0.1667, 0.1667, 0.1698], ["Ga", 0.3333, 0.5, 0.1698], ["Ga", 0.5, 0.8333, 0.1698], ["Ga", 0.5, 0.3333, 0.1698], ["Ga", 0.6667, 0.6667, 0.1698], ["Ga", 0.8333, 1.0, 0.1698], ["Ga", 0.6667, 0.1667, 0.1698], ["Ga", 0.8333, 0.5, 0.1698], ["Ga", 0.0, 0.8333, 0.1698], ["Ga", 1.0, 0.3333, 0.1698], ["N", 0.0, 0.5, 0.1837], ["N", 0.1667, 0.8333, 0.1837], ["N", 0.0, 0.0, 0.1837], ["N", 0.1667, 0.3333, 0.1837], ["N", 0.3333, 0.6667, 0.1837], ["N", 0.3333, 0.1667, 0.1837], ["N", 0.5, 0.5, 0.1837], ["N", 0.6667, 0.8333, 0.1837], ["N", 0.5, 0.0, 0.1837], ["N", 0.6667, 0.3333, 0.1837], ["N", 0.8333, 0.6667, 0.1837], ["N", 0.8333, 0.1667, 0.1837], ["Ga", 0.0, 0.5, 0.2264], ["Ga", 0.1667, 0.8333, 0.2264], ["Ga", 0.0, 0.0, 0.2264], ["Ga", 0.1667, 0.3333, 0.2264], ["Ga", 0.3333, 0.6667, 0.2264], ["Ga", 0.3333, 0.1667, 0.2264], ["Ga", 0.5, 0.5, 0.2264], ["Ga", 0.6667, 0.8333, 0.2264], ["Ga", 0.5, 0.0, 0.2264], ["Ga", 0.6667, 0.3333, 0.2264], ["Ga", 0.8333, 0.6667, 0.2264], ["Ga", 0.8333, 0.1667, 0.2264], ["N", 0.1667, 0.6667, 0.2403], ["N", 0.3333, 1.0, 0.2403], ["N", 0.1667, 0.1667, 0.2403], ["N", 0.3333, 0.5, 0.2403], ["N", 0.5, 0.8333, 0.2403], ["N", 0.5, 0.3333, 0.2403], ["N", 0.6667, 0.6667, 0.2403], ["N", 0.8333, 1.0, 0.2403], ["N", 0.6667, 0.1667, 0.2403], ["N", 0.8333, 0.5, 0.2403], ["N", 0.0, 0.8333, 0.2403], ["N", 1.0, 0.3333, 0.2403], ["H", 0.3333, 1.0, 0.2625], ["H", 0.1667, 0.1667, 0.2625], ["H", 0.3333, 0.5, 0.2625], ["H", 0.5, 0.8333, 0.2625], ["H", 0.6667, 0.6667, 0.2625], ["H", 0.6667, 0.1667, 0.2625], ["H", 0.8333, 0.5, 0.2625], ["H", 0.0, 0.8333, 0.2625], ["H", 1.0, 0.3333, 0.2625], ["O", 0.2055, 0.8259, 0.6488], ["Si", 0.5624, 0.9324, 0.6706], ["O", 0.1472, 0.8355, 0.8704], ["O", 0.9877, 0.677, 0.9144], ["O", 0.2045, 0.315, 0.7599], ["O", 0.5409, 0.6582, 0.7013], ["O", 0.4223, 0.9032, 0.7522], ["O", 0.8372, 0.9047, 0.6952], ["O", 0.4727, 0.3486, 0.7643], ["O", 0.8211, 0.5194, 0.6992], ["O", 0.6648, 0.0312, 0.6958], ["O", 0.097, 0.0134, 0.7416], ["O", 0.2597, 0.5713, 0.7052], ["Sc", 0.1193, 0.9828, 0.9349], ["O", 0.7944, 0.4585, 0.8154], ["Sc", 0.7768, 0.8198, 0.8861], ["O", 0.4418, 0.6823, 0.8072], ["Si", 0.8384, 0.4253, 0.7253], ["Sc", 0.64, 0.7822, 0.7883], ["O", 0.3327, 0.0648, 0.7757], ["O", 0.1986, 0.384, 0.9613], ["Si", 0.3426, 0.5043, 0.9472], ["O", 0.1039, 0.8053, 0.961], ["O", 0.6321, 0.8528, 0.6517], ["Sc", 0.1984, 0.9017, 0.7418], ["Sc", 0.9791, 0.5831, 0.7917], ["Sc", 0.3216, 0.9731, 0.68], ["O", 0.3046, 0.1317, 0.9605], ["O", 0.3387, 0.0799, 0.7148], ["O", 0.978, 0.5153, 0.9583], ["O", 0.3559, 0.6016, 0.7572], ["Sc", 0.7425, 0.5911, 0.8311], ["Sc", 0.8985, 0.2949, 0.8719], ["O", 0.4233, 0.9201, 0.874], ["O", 0.1524, 0.6442, 0.8216], ["Sc", 0.1811, 0.6648, 0.6777], ["O", 0.6249, 0.5926, 0.7965], ["O", 0.2921, 0.3312, 0.8152], ["Si", 0.4429, 0.0093, 0.7804], ["O", 0.3215, 0.3215, 0.699], ["Sc", 0.4587, 0.1482, 0.9368], ["O", 0.6469, 0.8683, 0.748], ["Sc", 0.3666, 0.5164, 0.6772], ["O", 0.7015, 0.9337, 0.9091], ["Sc", 0.8559, 0.2187, 0.6965], ["O", 0.2268, 0.3325, 0.6499], ["O", 0.3763, 0.6624, 0.9593], ["Si", 0.0081, 0.6918, 0.879], ["Sc", 0.4152, 0.4737, 0.7856], ["O", 0.3142, 0.6207, 0.8611], ["Sc", 0.6342, 0.3416, 0.7859], ["O", 0.0755, 0.389, 0.843], ["Sc", 0.3113, 0.1556, 0.8181], ["Si", 0.305, 0.963, 0.878], ["O", 0.9804, 0.4216, 0.715], ["Sc", 0.3028, 0.209, 0.741], ["O", 0.8657, 0.9124, 0.8352], ["O", 0.009, 0.0324, 0.9622], ["O", 0.8251, 0.6379, 0.9597], ["O", 0.4987, 0.9956, 0.957], ["Sc", 0.9049, 0.9716, 0.7401], ["O", 0.6453, 0.6399, 0.9076], ["O", 0.4174, 0.8351, 0.6879], ["O", 0.8831, 0.1311, 0.6561], ["Si", 0.1561, 0.5572, 0.8496], ["Sc", 0.6192, 0.4858, 0.9321], ["O", 0.828, 0.4739, 0.7574], ["Sc", 0.558, 0.2894, 0.8669], ["O", 0.9852, 0.5283, 0.6534], ["O", 0.0809, 0.1125, 0.6831], ["O", 0.8124, 0.6335, 0.6511], ["O", 0.1119, 0.0188, 0.8101], ["O", 0.4774, 0.4898, 0.9612], ["Sc", 0.833, 0.3202, 0.9338], ["O", 0.9259, 0.9178, 0.6436], ["O", 0.868, 0.6859, 0.8678], ["Si", 0.9581, 0.8904, 0.8083], ["O", 0.2947, 0.0015, 0.9123], ["Sc", 0.2892, 0.7076, 0.7872], ["O", 0.3031, 0.1393, 0.6536], ["O", 0.9193, 0.1395, 0.8031], ["O", 0.936, 0.7345, 0.81], ["O", 0.7166, 0.3535, 0.6517], ["Si", 0.8168, 0.0324, 0.8274], ["Sc", 0.5465, 0.8556, 0.9369], ["Si", 0.975, 0.6576, 0.9486], ["O", 0.504, 0.3099, 0.9097], ["O", 0.5299, 0.5523, 0.6502], ["O", 0.5708, 0.4684, 0.8576], ["O", 0.3995, 0.9076, 0.8083], ["Sc", 0.4738, 0.5634, 0.8768], ["O", 0.824, 0.1769, 0.9609], ["Sc", 0.4503, 0.7425, 0.7262], ["O", 0.7441, 0.3164, 0.8916], ["Si", 0.9268, 0.0142, 0.6695], ["O", 0.6012, 0.7514, 0.8609], ["O", 0.5149, 0.0208, 0.6497], ["Si", 0.2379, 0.2214, 0.672], ["Sc", 0.8747, 0.0542, 0.9327], ["O", 0.6601, 0.9373, 0.8145], ["O", 0.8784, 0.1364, 0.7323], ["O", 0.0847, 0.4617, 0.7803], ["Sc", 0.4788, 0.8209, 0.8428], ["O", 0.3446, 0.1065, 0.8602], ["O", 0.1353, 0.7295, 0.7665], ["Sc", 0.1587, 0.4494, 0.7418], ["O", 0.2917, 0.611, 0.6489], ["O", 0.6034, 0.1383, 0.7754], ["Sc", 0.6663, 0.0613, 0.742], ["O", 0.6547, 0.3251, 0.9571], ["Si", 0.8309, 0.5055, 0.6641], ["Sc", 0.1011, 0.3072, 0.8025], ["O", 0.5238, 0.2523, 0.821], ["O", 0.811, 0.1071, 0.8565], ["O", 0.356, 0.5055, 0.9131], ["O", 0.8605, 0.8804, 0.7799], ["O", 0.9639, 0.9547, 0.9087], ["O", 0.0358, 0.5603, 0.8718], ["O", 0.7231, 0.2609, 0.7198], ["Sc", 0.6879, 0.713, 0.6736], ["O", 0.9362, 0.2496, 0.9107], ["O", 0.1756, 0.806, 0.7038], ["O", 0.6918, 0.8725, 0.9623]]}, "definitions": "The barrier for holes is the channel's valence edge less the insulator's, and that for electrons is the insulator's conduction edge less the channel's. By our own rule, the glass's valence edge passes over one filled level for every 20 anions, which in oxides usually puts it 0.2 to 0.7 eV under the highest, and with nitrogen can put it further. Its conduction edge passes over up to as many empty levels that are spread over fewer than ten atoms.", "run_times": ["r²SCAN and HSE06 on the channel's crystal (4 atoms): 11 s on 16 vCPUs (Intel Xeon).", "melt, quench and vibrations of the glass with PET-MAD, 6 runs (106 atoms): 912 to 1,011 s each on 4 vCPUs (Intel Xeon).", "r²SCAN relaxation of the glass in the DFT code, 6 runs (106 atoms): 208 to 504 s each on 16 vCPUs (AMD EPYC, Intel Xeon).", "levels of the glass in the DFT code, once with HSE06 and twice with dielectric-dependent PBE0, 6 runs (106 atoms): 251 to 939 s each on 16 vCPUs (AMD EPYC, Intel Xeon).", "melt and quench of the insulator on the channel with PET-MAD, 10 runs (291 atoms): 1,056 to 1,921 s each on 16 vCPUs (AMD EPYC, Intel Xeon).", "r²SCAN relaxation of the stack in the DFT code, 10 runs (381 atoms): 415 to 1,038 s each on 16 vCPUs (AMD EPYC, Intel Xeon)."]}